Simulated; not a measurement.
{"formula": "Mg3Pt4Al7", "space_group": "C2/m", "property": "relaxed structure and formation energy", "method": {"name": "r²SCAN", "program": "our DFT code", "known_error": "On alloys and other crystals with few anions or none in our tests, it missed measured formation enthalpies by 0.05 eV per atom and volumes by 1.5% on average. Its competing phases and elements may have used any of our builds. Put on one zero, their energies agreed within 0.13 meV per atom in nine of ten, but about one magnetic run in fifty ended in another state."}, "notes": ["A learned potential took the relaxation's first steps, and DFT finished it. No distortion of lower symmetry was looked for, except any that an order of spins or orbitals brings, so the crystal may be unstable against one.", "The values with spin–orbit coupling rest on a further run, with no atom moved. All the others leave it out. In our tests on six compounds, our DFT code and VASP differed by 0.01 eV per atom on average in the coupling's effect on the formation energy.", "The hull is built from a list of measured and predicted phases of these elements, in the same method. Most of those were relaxed by a learned potential and then loosely by DFT, which in a few left the potential's cell as it was.", "In our tests the cohesive energies of 22 transition metals missed by 0.4 eV per atom on average, and a compound carries its elements' errors in proportion.", "The states at the Fermi level are averaged over about 0.1 eV.", "A label such as Mg1 counts that element's sites, in the structure's order.", "The formation energy is relative to hcp Mg, fcc Pt and fcc Al.", "Our list of phases has no other structure of this formula, so none was compared."], "values": {"formation_energy_eV_per_atom": -0.748, "energy_above_hull_meV_per_atom": 103, "cohesive_energy_eV_per_atom": 4.53, "band_gap_eV": 0.0, "states_at_fermi_level_per_eV_per_atom": 0.32, "unenhanced_sommerfeld_coefficient_mJ_per_K2_per_mol_of_atoms": 0.75, "density_g_per_cm3": 7.29, "volume_Å3_per_atom": 16.95, "magnetic_order": "none", "formation_energy_with_spin_orbit_eV_per_atom": -0.736, "band_gap_with_spin_orbit_eV": 0.0, "states_at_fermi_level_with_spin_orbit_per_eV_per_atom": 0.31, "dimensions_of_bonding": 3, "is_polar": false, "nearest_neighbours_Å": {"Pt–Al": 2.47, "Mg–Pt": 2.81}, "neighbours": {"Mg1": "6 Pt (2 at 2.86 and 4 at 3.23 Å, the nearest two 180° apart) and 10 Al (4 at 3.30, 4 at 3.36 and 2 at 3.37 Å)", "Mg2": "4 Pt (2 at 2.81 and 2 at 2.86 Å) and 10 Al at 2.89 to 3.27 Å", "Pt1": "6 Al (2 at 2.54, 2 at 2.55 and 2 at 2.58 Å) and 3 Mg at 2.86 Å", "Pt2": "5 Al (1 at 2.47, 3 at 2.50 and 1 at 2.57 Å) and 4 Mg (2 at 2.81 and 2 at 3.23 Å)", "Al1": "2 Pt at 2.55 Å (180° apart), 6 Al (2 at 2.81 and 4 at 2.86 Å) and 4 Mg at 3.13 Å [cuboctahedron]", "Al2": "3 Pt (2 at 2.50 and 1 at 2.57 Å), 5 Al (1 at 2.81, 2 at 2.82 and 2 at 2.99 Å) and 4 Mg (1 at 2.89, 2 at 3.13 and 1 at 3.37 Å)", "Al3": "4 Pt (1 at 2.50, 1 at 2.55 and 2 at 2.58 Å), 3 Al (1 at 2.78 and 2 at 2.95 Å) and 5 Mg (1 at 3.03, 2 at 3.11 and 2 at 3.30 Å)", "Al4": "3 Pt (1 at 2.47 and 2 at 2.54 Å), 5 Al (1 at 2.78, 2 at 2.82 and 2 at 2.86 Å) and 4 Mg (1 at 2.91, 1 at 3.27 and 2 at 3.36 Å)"}, "shortest_distances_of_other_pairs_Å": {"Pt–Pt": 3.7, "Mg–Mg": 3.91}, "lowest_mixture_of_other_formulas": [{"formula": "PtAl2", "space_group": "Fm-3m", "share_of_atoms": 0.429, "formation_energy_eV_per_atom": -0.966, "structure_is_from": "the Materials Project"}, {"formula": "MgPtAl2", "space_group": "Cmcm", "share_of_atoms": 0.286, "formation_energy_eV_per_atom": -0.768, "structure_is_from": "Alexandria"}, {"formula": "Mg2PtAl", "space_group": "P6_3/mmc", "share_of_atoms": 0.286, "formation_energy_eV_per_atom": -0.759, "structure_is_from": "OQMD"}], "energy_above_that_mixture_meV_per_atom": 103}, "structure": {"cell": {"a": 14.537, "b": 4.109, "c": 9.291, "beta": 121.21}, "sites": [["Mg", "2a", 0, 0, 0], ["Mg", "4i", 0.3124, 0, 0.3054], ["Pt", "4i", 0.1114, 0, 0.8209], ["Pt", "4i", 0.3275, 0, 0.7227], ["Al", "2c", 0, 0, 0.5], ["Al", "4i", 0.1626, 0, 0.4218], ["Al", "4i", 0.3165, 0, 0.9825], ["Al", "4i", 0.4921, 0, 0.7077]], "relaxed_in": "r²SCAN", "before_relaxation": {"source": "a calculated one from the Alexandria database", "space_group": "C2/m", "cell": {"a": 14.704, "b": 4.111, "c": 9.36, "beta": 121.06}, "sites": [["Mg", "2a", 0, 0, 0], ["Mg", "4i", 0.3102, 0, 0.3017], ["Pt", "4i", 0.1126, 0, 0.8222], ["Pt", "4i", 0.329, 0, 0.7236], ["Al", "2c", 0, 0, 0.5], ["Al", "4i", 0.1635, 0, 0.4255], ["Al", "4i", 0.317, 0, 0.9822], ["Al", "4i", 0.4925, 0, 0.7069]]}}, "notes_on_the_results": {"notes": ["No moments survive from a start with parallel spins."]}, "run_times": {"relaxation_and_ground_state": ["The learned potential PET-MAD, first guess at the structure, which DFT may not use (14 atoms): 11 s on 4 vCPUs (AMD EPYC).", "Our DFT code, r²SCAN single point, 2 runs (14 atoms): 14 s (144 k-points, light settings) and 22 s (48 k-points, spin-polarised) on 4 vCPUs (Intel Xeon).", "Our DFT code, r²SCAN single point, 2 runs (14 atoms): 12 s (400 k-points) and 24 s (144 k-points, spin-polarised, light settings) on 16 vCPUs.", "Our DFT code, r²SCAN relaxation, 2 runs (14 atoms): 12 s (189 k-points, 7 steps) and 22 s (400 k-points, 6 steps) on 16 vCPUs (AMD EPYC).", "Our DFT code, r²SCAN single point with band energies (14 atoms, 200 k-points, bands at 270 k-points): 15 s on 16 vCPUs (AMD EPYC).", "Our DFT code, r²SCAN single point with density of states (14 atoms, 108 k-points, 864-point k-mesh for the density of states): 11 s on 16 vCPUs (AMD EPYC).", "Our DFT code, r²SCAN+SOC single point with density of states (14 atoms, 108 k-points, 864-point k-mesh for the density of states): 33 s on 16 vCPUs (AMD EPYC).", "Together these used 38 vCPU-minutes."]}}